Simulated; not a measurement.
{"formula": "Ba2Ag3Zn4Ga", "space_group": "P-4m2", "property": "electric field gradients and quadrupole couplings", "method": {"name": "r²SCAN", "program": "dft", "known_error": "In our tests on 74 crystals, 83 quadrupole couplings of various elements lay typically 10% from the measured ones, and within 25% four times in five, though small ones can be far off."}, "notes": ["The gradients are for atoms at rest. Vzz is the tensor's principal value of largest size. A coupling is the size of eQVzz/h, for the isotope's tabulated quadrupole moment Q (Stone, IAEA, INDC(NDS)-0833, 2021). A site's number counts its element's sites in the structure's order."], "structure": {"cell": {"a": 4.638, "c": 10.698}, "sites": [["Ba", "2g", 0, 0.5, 0.247], ["Ag", "1a", 0, 0, 0], ["Ag", "2g", 0, 0.5, 0.6245], ["Zn", "1c", 0.5, 0.5, 0.5], ["Zn", "1d", 0, 0, 0.5], ["Zn", "2g", 0, 0.5, 0.8795], ["Ga", "1b", 0.5, 0.5, 0]], "relaxed_in": "r²SCAN", "starting_structure": "a calculated one from the Alexandria database"}, "values": {"sites": {"Ba": {"Vzz_1e21_V_per_m2": -1.39, "asymmetry": 0.59, "isotope": "137Ba", "quadrupole_coupling_size_MHz": 7.92, "highest_NQR_line_MHz": 4.18}, "Ag1": {"Vzz_1e21_V_per_m2": 8.65, "asymmetry": 0.0}, "Ag2": {"Vzz_1e21_V_per_m2": -5.37, "asymmetry": 0.1}, "Zn1": {"Vzz_1e21_V_per_m2": 3.01, "asymmetry": 0.0, "isotope": "67Zn", "quadrupole_coupling_size_MHz": 8.87, "highest_NQR_line_MHz": 2.66}, "Zn2": {"Vzz_1e21_V_per_m2": 2.41, "asymmetry": 0.0, "isotope": "67Zn", "quadrupole_coupling_size_MHz": 7.1, "highest_NQR_line_MHz": 2.13}, "Zn3": {"Vzz_1e21_V_per_m2": 2.74, "asymmetry": 0.57, "isotope": "67Zn", "quadrupole_coupling_size_MHz": 8.08, "highest_NQR_line_MHz": 2.3}, "Ga": {"Vzz_1e21_V_per_m2": -3.16, "asymmetry": 0.0, "Vzz_axis": "along c", "isotope": "69Ga", "quadrupole_coupling_size_MHz": 13.1, "highest_NQR_line_MHz": 6.53}}}, "ground_state": {"method": "r²SCAN", "program": "dft", "energy_above_hull_meV_per_atom": 63, "magnetic_order": "none"}, "notes_on_the_results": {"notes": ["By Löwdin's projections, Ga's p orbital along the axis of Vzz holds 0.97 electrons, and the two across it 0.97 each on average. These counts move charge from anions to cations, so they compare only between sites with like neighbours, and to about 0.03 electron. In our tests an imbalance of under 0.2 electron followed the gradient poorly.", "At Ba, Ag1, Ag2, Zn1, Zn2 and Zn3, a coarser mesh of k-points may change the gradient by up to a quarter, or by 0.04 × 10²¹ V/m² where it is small."]}, "run_times": {"this_property": ["r²SCAN single point with electric field gradients (10 atoms, 1,690 k-points): 33 s on 16 vCPUs (AMD EPYC).", "r²SCAN single point with electric field gradients (10 atoms, 784 k-points): 62 s on 4 vCPUs (AMD EPYC).", "r²SCAN single point (10 atoms, 384 k-points): 43 s on 4 vCPUs (AMD EPYC).", "Together these used 16 vCPU-minutes."]}}